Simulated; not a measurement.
{"formula": "ZnAl2Se2S2", "space_group": "Pm", "property": "Bader charges", "method": {"name": "r²SCAN, with Bader's analysis of the density", "program": "our DFT code", "known_error": "In our tests on over 100 crystals, our DFT code's and VASP's mean charges of an element differed by 0.01 e in the median, and by about 0.3 e at most, in perchlorates, where our DFT code's match a calculation with all the electrons."}, "notes": ["Sites are numbered by element in the order of the structure's list, and are given only where an element's atoms differ by 0.05 e or more.", "A Bader charge is not an oxidation state: in a salt it's usually smaller, and in an alloy it also counts how the atoms share the space.", "Our own script averages the atoms' charges, and gives any maximum of the density on a bond between two like atoms of a non-metal or metalloid to those atoms.", "The remaining notes are on the crystal's structure and ground state.", "The gap in r²SCAN is typically 20 to 30% too narrow, by our tests."], "caution": "The crystal's structure or ground state is in some doubt; see the notes after the results.", "values": {"mean_charges_e": {"Zn": 0.86, "Al": 2.29, "Se": -1.26, "S": -1.46}, "charges_of_unlike_sites_e": {"Al1": 2.26, "Al2": 2.31, "S1": -1.39, "S2": -1.52}, "mean_basin_volumes_Å3": {"Zn": 14.0, "Al": 5.8, "Se": 33.8, "S": 34.0}}, "structure": {"cell": {"a": 6.276, "b": 3.763, "c": 6.833, "beta": 90.42}, "sites": [["Zn", "1a", 0, 0, 0], ["Al", "1b", 0.0112, 0.5, 0.482], ["Al", "1b", 0.4484, 0.5, 0.8019], ["Se", "1a", 0.8435, 0, 0.323], ["Se", "1b", 0.8463, 0.5, 0.8101], ["S", "1a", 0.3686, 0, 0.982], ["S", "1b", 0.3583, 0.5, 0.4942]], "relaxed_in": "r²SCAN", "starting_structure": "a calculated one from the Materials Project"}, "ground_state": {"method": "r²SCAN", "program": "our DFT code", "energy_above_hull_meV_per_atom": 60, "magnetic_order": "none"}, "notes_on_the_results": {"notes": ["The remaining notes are on the crystal's structure and ground state.", "Another structure of this formula, one from the Materials Project in space group C2, lies 51 meV per atom below the crystal."]}, "run_times": {"this_property": ["Our DFT code, r²SCAN single point with Bader charges (7 atoms, 224 k-points): 21 s on 4 vCPUs (AMD EPYC)."]}}